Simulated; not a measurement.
{"subject": "Diffusion of one Ge adatom on Ag(100)", "series": ["Adatoms on Ag(100), in which the adatom changes", "Ge adatoms on metals' fcc (100) faces, in which the substrate's metal changes"], "substrate": "The cell has Ag₈₀ and one adatom, in 11.53 × 11.53 Å at 90°, and is 23.7 Å high. It was cut from the fcc crystal (a = 4.077 Å in r²SCAN+rVV10), with close-packed rows along x, and its lowest 32 atoms are held. The clean slab was relaxed in each semilocal method, also from one random shake, which found nothing lower by over 0.02 eV. No other reconstruction was tried, whatever the real face does.", "method": {"r²SCAN+rVV10": "Plane-wave PAW in the DFT code, with a cutoff of 450 eV (the middle of a smooth one), 3 × 3 k-points centred on Γ, Gaussian smearing of 0.15 eV extrapolated to zero, and a dipole correction. Sites and saddles were run without spin, unless a test of each found a lower magnetic state. Each site and saddle is converged to 0.03 eV/Å on DFT's own forces, and each saddle's DFT curvature along its path is negative or nearly zero, unless a doubt says otherwise. Forces had an SCF tolerance of 1e-6 eV an atom, which is looser than the default. Each energy had the default, and the program's search for lower electronic states.", "PBEsol": "Converged in the same way at its own lattice constant (-0.6%), with a cutoff of 420 eV. Its points began at r²SCAN+rVV10's, and it had no search of its own for other sites or paths.", "RPBE": "Converged in the same way at its own lattice constant (+3.3%), with a cutoff of 420 eV. Its points began at r²SCAN+rVV10's, and it had no search of its own for other sites or paths.", "search": "The learned potential PET-MAD-S v1.6.0, corrected to this case's 12 r²SCAN+rVV10 points, proposed the structures. From 4 unlike places it found 1 site and traced 1 path between sites, and 2 exchanges with one surface atom, of which DFT followed the lowest if it came within about 0.6 eV of the hops. Every energy here is DFT's, but which sites a saddle joins, and the stability of each point in other directions, rest on that corrected potential.", "left_out": "The energies have no zero-point or thermal part, and no spin–orbit coupling. The cell is neutral, and the surface has no defects but those named."}, "known_errors": ["Against 87 measured barriers on flat faces, mostly of metals, r²SCAN+rVV10's median error is 26% (0.08 eV), more often too high than too low, which misses our mark of 20%. Between cases that share an adatom or a substrate and differ by over 0.1 eV, it has the right order in 169 of 186 pairs, with a mean error of 47% of the mean difference. The measurements have errors too, and those of different laboratories sometimes differ severalfold. On the 67 that all three have, the median errors are 25% in r²SCAN+rVV10, 26% in PBEsol and 19% in RPBE.", "Against 26 measured adsorption energies of metal atoms, nearly all on metals, r²SCAN+rVV10's median error is 26% (0.53 eV; always guessing the measured median gives 15%), and it binds too strongly in 21. That misses our mark of 10%.", "A harder search from other starts, begun on another potential, was made for 24 random cases of this sort. It changed none of 31 barriers by over 0.03 eV, and 2 more had a value in only one of the searches. Rearranged structures are only met by chance, and it met one over 0.1 eV below the usual search's lowest in 1 of those cases. In one its lowest site was 1.6 eV (20%) higher.", "In 15 random cases on flat metals, two more layers with a finer k-mesh and more vacuum changed barriers by a mean of 0.01 eV (2% of their mean size) and at most 0.03 eV, and adsorption energies by a mean of 0.04 eV (1% or less of their mean size) and at most 0.14 eV. In 1 case the larger cell gave no barrier. In one more the two cells' lowest sites were unlike structures, 2.8 eV apart.", "In 11 random cases on flat metals, a wider cell changed barriers by a mean of 0.01 eV (3% of their mean size) and at most 0.07 eV, and adsorption energies by a mean of 0.04 eV (1% of their mean size) and at most 0.11 eV. In one more the two cells' lowest sites were unlike structures, 1.1 eV apart."], "meanings": "An adsorption energy is from the clean slab and the free atom, and is negative where the atom binds. A barrier for hopping is the highest saddle on the lowest route that was found from the adatom's lowest site to a copy of it, less that site's energy. A structure counts as rearranged, and not as a site, if an atom of the slab has left its place, or if the adatom lies over 2 Å below where it would touch the slab from above (by covalent radii). In an exchange the adatom takes a surface atom's place, and that atom becomes the adatom. Its barrier also counts from the lowest site.", "energies_eV": {"barrier for hopping, in the easiest direction": {"r²SCAN+rVV10": 0.77, "PBEsol": 0.788, "RPBE": 0.664}, "barrier for exchange with a surface atom": {"r²SCAN+rVV10": 0.571, "PBEsol": 0.599, "RPBE": 0.412}, "adsorption energy": {"r²SCAN+rVV10": -3.721, "PBEsol": -3.996, "RPBE": -3.01}}, "agreement_between_methods": ["The barrier for hopping spans 0.124 eV among these 3 methods, or 17% of their mean size.", "The adsorption energy spans 0.986 eV among these 3 methods, or 28% of their mean size.", "Of the easiest hop and exchange, exchange is lower in r²SCAN+rVV10, PBEsol and RPBE.", "They agree on the sign of each energy that more than one of them gives."], "rates_per_second": {"about": "At 25, 100, 250 and 400 °C, for crossing one copy of that saddle from the site that its barrier counts from, by transition-state theory with no tunnelling or recrossing. Every method takes r²SCAN+rVV10's prefactors, which treat the adatom alone, on a held slab, as a quantum harmonic oscillator. The prefactors haven't been checked against measurements, and an error of 0.1 eV in a barrier changes a rate 49-fold at 25 °C and 5.6-fold at 400 °C.", "hopping, in the easiest direction": {"prefactor": "3.2e12, 3.2e12, 3.2e12, 3.2e12 (from vibrations of 3.9, 3.9 and 4.1 THz at the site, and 3.9 and 5.1 THz across the saddle)", "r²SCAN+rVV10": "3.1e-1, 1.3e2, 1.2e5, 5.5e6", "PBEsol": "1.5e-1, 7.3e1, 8.2e4, 4.0e6", "RPBE": "1.9e1, 3.5e3, 1.3e6, 3.4e7", "fastest_over_slowest": "1.2e2, 47, 16, 8.5"}, "exchange with a surface atom": {"prefactor": "3.2e12, 3.2e12, 3.2e12, 3.2e12 (assumed to be that for hopping in the easiest direction, so these rates may be tenfold off or more)", "r²SCAN+rVV10": "7.2e2, 6.2e4, 1.0e7, 1.7e8", "PBEsol": "2.4e2, 2.6e4, 5.4e6, 1.1e8", "RPBE": "3.5e5, 8.8e6, 3.4e8, 2.6e9", "fastest_over_slowest": "1.4e3, 3.4e2, 63, 25"}}, "routes_in_r²SCAN+rVV10": {"barrier for hopping, in the easiest direction": "Routes of this height span the whole plane. On the corrected potential one of them has 1 move, of 2.9 Å, and advances by (0.0, 2.9) Å.", "barrier for exchange with a surface atom": "On the corrected potential the Ag atom that is pushed out ends 3.8 Å from where the adatom was."}, "sites_and_saddles_in_r²SCAN+rVV10": {"lowest site": {"place": "a fourfold hollow", "nearest_neighbours_A": "4 Ag at 2.56", "height_over_the_clean_slab's_outermost_atom_A": 1.45, "most_displaced_atom_of_the_slab": "Ag, by 0.10 Å", "adatom's_Bader_charge_e": 0.13, "adatom's_Hirshfeld_moment_muB": 0.0, "change_in_the_work_function_eV": 0.14, "atoms_around_the_adatom_A": "Ge 0.00 0.00 0.00; Ag 1.51 1.51 -1.42; Ag 1.51 -1.51 -1.42; Ag -1.51 -1.51 -1.42; Ag -1.51 1.51 -1.42; Ag 0.00 0.00 -3.44"}, "saddle of the hop": {"energy_over_the_lowest_site_eV": 0.77, "place": "a bridge", "nearest_neighbours_A": "2 Ag at 2.45", "height_over_the_clean_slab's_outermost_atom_A": 1.8, "most_displaced_atom_of_the_slab": "Ag, by 0.16 Å", "adatom's_Bader_charge_e": 0.19, "adatom's_Hirshfeld_moment_muB": 0.0, "change_in_the_work_function_eV": 0.1, "adatom's_rough_share_of_the_motion_along_the_path": 0.92, "atoms_around_the_adatom_A": "Ge 0.00 0.00 0.00; Ag 1.59 0.00 -1.86; Ag -1.59 0.00 -1.86; Ag 1.44 2.84 -1.76; Ag -1.44 -2.84 -1.75; Ag -1.44 2.84 -1.75; Ag 1.44 -2.84 -1.75; Ag 0.00 1.44 -3.81; Ag 0.00 -1.43 -3.81"}, "saddle of the exchange": {"energy_over_the_lowest_site_eV": 0.571, "nearest_neighbours_A": "1 Ag at 2.48, 2 Ag at 2.51, 1 Ag at 2.71, 1 Ag at 2.92", "height_over_the_clean_slab's_outermost_atom_A": 0.59, "most_displaced_atom_of_the_slab": "Ag, by 1.75 Å, with its neighbours 1 Ge at 2.48, 2 Ag at 2.65, 1 Ag at 2.90, 1 Ag at 3.12 Å", "adatom's_Bader_charge_e": 0.09, "adatom's_Hirshfeld_moment_muB": 0.0, "change_in_the_work_function_eV": 0.09, "adatom's_rough_share_of_the_motion_along_the_path": 0.6, "atoms_around_the_adatom_A": "Ge 0.00 0.00 0.00; Ag -1.71 -1.71 0.57; Ag -0.93 2.26 -0.56; Ag 2.26 -0.93 -0.56; Ag 0.60 0.60 -2.58; Ag 2.03 2.03 -0.55; Ag -2.22 0.67 -2.54; Ag 0.67 -2.22 -2.54; Ag -0.65 -3.83 -0.61; Ag -3.83 -0.65 -0.61; Ag -2.16 -2.16 -2.48"}, "end of the exchange": {"nearest_neighbours_A": "1 Ag at 2.57, 2 Ag at 2.76, 1 Ag at 2.79, 1 Ag at 2.81, 1 Ag at 2.82, 1 Ag at 2.90, 2 Ag at 3.07", "height_over_the_clean_slab's_outermost_atom_A": -0.04, "most_displaced_atom_of_the_slab": "Ag, by 2.45 Å, with its neighbours 1 Ge at 2.57, 2 Ag at 2.73, 1 Ag at 2.81 Å", "place": "in the place of the atom that it pushed out", "adatom's_Bader_charge_e": -0.01, "adatom's_Hirshfeld_moment_muB": 0.0, "change_in_the_work_function_eV": -0.06, "atoms_around_the_adatom_A": "Ge 0.00 0.00 0.00; Ag -1.35 -1.36 1.71; Ag -0.08 2.75 0.05; Ag 2.76 -0.08 0.05; Ag 1.37 1.36 -2.01; Ag -1.53 1.33 -1.95; Ag 1.33 -1.53 -1.95; Ag -1.52 -1.52 -1.95; Ag -3.07 -0.03 0.06; Ag -0.03 -3.07 0.06; Ag 2.82 2.81 0.04; Ag -0.09 -0.09 -4.02; Ag -2.98 2.82 0.04; Ag 2.83 -2.98 0.04"}}, "clean_surface": {"work_function_eV": {"r²SCAN+rVV10": 4.29, "PBEsol": 4.39, "RPBE": 4.06}, "top_layer's_d_band_centre_from_the_Fermi_level_eV": {"r²SCAN+rVV10": {"Ag": -4.38}}}, "free_atom": {"moment_muB": {"r²SCAN+rVV10": 2.0, "PBEsol": 2.0, "RPBE": 2.0}}, "run_times": ["r²SCAN+rVV10 relaxation of a bulk metal in the DFT code (1 atoms): 8 s on 8 vCPUs (AMD EPYC).", "r²SCAN+rVV10 relaxation of a clean slab (80 atoms): 456 s on 16 vCPUs (AMD EPYC).", "search for sites and paths on the learned potential PET-MAD-S v1.6.0 (81 atoms): 115 s on 8 vCPUs (Intel Xeon).", "r²SCAN+rVV10 single points that steer the search in the DFT code, 2 runs (81 atoms): 16 to 20 s each on one H100.", "search for sites and paths on the learned potential PET-MAD-S v1.6.0, corrected to the DFT points so far, 2 runs (81 atoms): 255 to 386 s each on 8 vCPUs (AMD EPYC).", "r²SCAN+rVV10 points that settle a minimum, and its search for lower states, in the DFT code, 2 runs (81 atoms): 47 to 49 s each on one H100.", "r²SCAN+rVV10 points that settle a saddle, and its search for lower states, in the DFT code, 2 runs (81 atoms): 53 to 55 s each on one H100.", "r²SCAN+rVV10 single point of a clean slab, with the search for lower states, in the DFT code (80 atoms): 440 s on 16 vCPUs (AMD EPYC).", "r²SCAN+rVV10 states of a free atom in the DFT code (1 atoms): 199 s on 8 vCPUs (Intel Xeon).", "r²SCAN+rVV10 single points for the adatom's vibrations in the DFT code, 2 runs (81 atoms): 23 to 24 s each on one H100.", "PBEsol relaxation of a bulk metal in the DFT code (1 atoms): 8 s on 8 vCPUs (AMD EPYC).", "PBEsol relaxation of a clean slab, 2 runs (80 atoms): 26 to 237 s each on 16 vCPUs (AMD EPYC).", "PBEsol single point of a clean slab, with the search for lower states, in the DFT code (80 atoms): 247 s on 16 vCPUs (AMD EPYC).", "PBEsol states of a free atom in the DFT code (1 atoms): 44 s on 8 vCPUs (Intel Xeon).", "PBEsol points that settle a minimum, and its search for lower states, in the DFT code (81 atoms): 40 s on one H100.", "PBEsol points that settle a saddle, and its search for lower states, in the DFT code, 2 runs (81 atoms): 29 to 48 s each on one H100.", "RPBE relaxation of a bulk metal in the DFT code (1 atoms): 8 s on 8 vCPUs (AMD EPYC).", "RPBE relaxation of a clean slab, 2 runs (80 atoms): 24 to 261 s each on 16 vCPUs (AMD EPYC).", "RPBE single point of a clean slab, with the search for lower states, in the DFT code (80 atoms): 280 s on 16 vCPUs (AMD EPYC).", "RPBE states of a free atom in the DFT code (1 atoms): 73 s on 8 vCPUs (AMD EPYC 9755).", "RPBE points that settle a minimum, and its search for lower states, in the DFT code (81 atoms): 33 s on one H100.", "RPBE points that settle a saddle, and its search for lower states, in the DFT code, 2 runs (81 atoms): 37 to 45 s each on one H100."]}